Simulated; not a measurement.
{"formula": "CuMnFeS4", "space_group": "P4_122", "property": "altermagnetism and spin splitting", "method": {"name": "r²SCAN", "program": "The DFT code and BoltzTraP2 26.3.1", "known_error": "Its classing of a given order agreed with a second analysis for all 137 antiferromagnets in our tests, and r²SCAN overstated the largest splitting by 40% in the one metal that we set against photoemission (Yang et al., arXiv:2405.12575)."}, "notes": ["These values belong to the calculated collinear order, which may well not be the real one, and another order would have others.", "In the calculated order, spins are opposed in all of the Fe–Fe pairs at 3.43 Å and in all of the Mn–Mn pairs at 3.48 Å. The real crystal's pattern can be another.", "The remaining notes are on the crystal's structure and ground state.", "r²SCAN can give a metal moments that are too large, or that the real one lacks, and can choose the wrong order."], "caution": "The crystal's structure or ground state is in some doubt; see the notes after the results.", "values": {"is_altermagnet": true, "largest_spin_moment_within_a_sphere_μB": 3.6, "wave_type": "d", "mean_splitting_in_the_top_1_eV_of_filled_states_eV": 0.045, "mean_splitting_in_the_bottom_1_eV_of_empty_states_eV": 0.033, "largest_splitting_in_those_filled_states_eV": 0.264, "largest_spin_polarisation_of_a_current_percent": 28, "is_clearly_below_other_sorts_of_order": false, "best_other_order_less_best_altermagnet_meV_per_magnetic_atom": 1.9}, "structure": {"cell": {"a": 6.967, "c": 9.844}, "sites": [["Cu", "4c", 0.2452, 0.2452, 0.375], ["Mn", "4a", 0, 0.2499, 0], ["Fe", "4b", 0.5, 0.2572, 0], ["S", "8d", 0.0147, 0.2461, 0.7613], ["S", "8d", 0.2445, 0.4854, 0.9978]], "relaxed_in": "r²SCAN", "starting_structure": "a calculated one from the Open Quantum Materials Database"}, "ground_state": {"method": "r²SCAN", "program": "dft", "energy_above_hull_meV_per_atom": 46, "magnetic_order": "antiferromagnetic", "kind_of_order_is_decided_in_this_method": false}, "notes_on_the_results": {"notes": ["It is an altermagnet, of d-wave type. No translation or inversion takes one spin's atoms to the other's, but a fourfold screw rotation does. So the two spins' bands are split, with a sign that changes across two surfaces through Γ. Of the orders that were searched, the best that isn't an altermagnet lies within 4 meV per Mn or Fe atom of it, which is too close to rank. An order that alternates from cell to cell is no altermagnet. For each of the 5 distinct ways to double the cell, the one that is most like this order was also run, with no atom moved from this order's own relaxed structure. The lowest of those, which alternates across the (110) planes, lies 19 meV per Mn or Fe atom higher. The energy that is given for the best other order counts the lowest of the doubled cells too.", "The splittings leave out spin–orbit coupling, and are between each band and the same band of the other spin at its k-point. A mean splitting is over a mesh of 251 k-points that is skewed to keep off the planes where symmetry allows no splitting. The largest splitting found in the top 1 eV of the filled states is 0.26 eV, between −0.63 and −0.37 eV from the Fermi level, at a point near k = (0.5, 0, 0.3). Bands are paired in order of energy, which understates a splitting where they cross. By BoltzTraP2, at 300 K and with one relaxation time for both spins, a current is polarised by up to 28%, one way along [0 1 0] and the other way along [1 0 0]. Here k is in the reciprocal axes of the conventional cell.", "The remaining notes are on the crystal's structure and ground state.", "The magnetic order is undecided, since the lowest states are too close to rank with confidence.", "The ground state's bands, in r²SCAN, touch or overlap only slightly, and that functional can close a real gap."]}, "run_times": {"this_property": ["r²SCAN single point with band energies (28 atoms, 245 k-points, bands at 125 k-points, spin-polarised): 2.6 min on 16 vCPUs (AMD EPYC).", "BoltzTraP2, band interpolation and Boltzmann transport for one spin (28 atoms, 13 bands, 96 irreducible k-points): 3 s on 16 vCPUs (AMD EPYC).", "r²SCAN single point, 6 runs (spin-polarised): from 49 s (28 atoms, 128 k-points) to 3.7 min (56 atoms, 64 k-points) on 16 vCPUs (AMD EPYC), summing to 14 min.", "Together these used 4.4 vCPU-hours."]}}